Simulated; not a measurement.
{"formula": "LiMg2RuH7", "space_group": "P6_3/mmc", "property": "point defect", "of": {"defect": "interstitial Mg"}, "method": {"name": "r²SCAN supercell at one k-point, searched from several starting structures in PBEsol, corrected for its size, and set against HSE06's band edges", "program": "VASP 6.6.1, with our DFT code for the band edges and the permittivity, and pydefect 0.10.1 for the correction"}, "notes": ["Charges from +2 to 0 were calculated, in a supercell of 88 atoms whose images lie 9.4 Å apart. There, at one mean-value k-point, away from Γ, VASP relaxed seven defect structures with PBEsol, and then, with r²SCAN, the best at each charge that the defect held. A relaxation stops, often at its first step in the second functional, once it is predicted to gain under 4 meV more in the first or 8 meV in the second, and that gain is counted. One that runs out of steps may have up to 50 meV left. The size correction (after Kumagai and Oba) uses a static permittivity of 6 to 22 by axis.", "Only its likeliest places were calculated, so a lower one may have been missed. Only the nearest neighbours are listed, so longer bonds may be left out. In such a compound of Ru, HSE06's gap may be too wide as well as too narrow, and the levels' depths err with it. The edges' error also passes into the formation energies of charged states, and of those with a shallow or localised carrier.", "The remaining notes are on the crystal's structure and ground state.", "The gap in r²SCAN is typically 20 to 30% too narrow, by our tests."], "caution": "Some of these results are doubtful; see the notes after them.", "values": {"host_band_gap_eV": 4.54, "stable_charges": [2, 1, 0], "further_charges_may_be_stable": true, "transition_levels": [{"charges": "+2/+1", "above_valence_band_eV": 3.38, "below_conduction_band_eV": 1.16}, {"charges": "+1/0", "above_valence_band_eV": 3.66, "below_conduction_band_eV": 0.88}], "formation_energy_with_fermi_level_at_valence_band_top_eV": {"+2": -5.16, "+1": -1.77, "0": 1.89}, "formation_energy_with_fermi_level_in_mid_gap_eV": -0.61, "growth_for_these_energies": {"chemical_potentials_from_elements_at_0_K_eV": {"Mg": 0.0}, "in_equilibrium_with": ["elemental Mg", "solid LiH from the Materials Project", "solid Mg₂RuH₄ from the Materials Project"]}, "opposite_growth": {"chemical_potentials_from_elements_at_0_K_eV": {"Mg": -0.12}, "in_equilibrium_with": ["solid LiH from the Materials Project", "solid Mg₂RuH₄ from the Materials Project", "solid Li₄RuH₆ from the Materials Project"], "adds_to_formation_energy_eV": 0.12}, "unpaired_electrons": {"+2": 0, "+1": 1, "0": 0}, "capture_of_a_carrier": {"charge_before": 1, "captures": "hole", "zero_phonon_line_eV": 3.39, "relaxation_energy_eV": 0.61, "mean_phonon_energy_meV": 86, "huang_rhys_factor": 7.1, "classical_barrier_to_nonradiative_capture_eV": 3.16, "emission_peak_if_radiative_eV": 2.78, "emission_width_at_300_K_eV": 0.56}}, "structure": {"cell": {"a": 4.676, "c": 10.605}, "sites": [["Li", "2b", 0, 0, 0.25], ["Mg", "4f", "1/3", "2/3", 0.0755], ["Ru", "2a", 0, 0, 0], ["H", "2c", "1/3", "2/3", 0.25], ["H", "12k", 0.1658, 0.3316, 0.5951]], "relaxed_in": "r²SCAN", "starting_structure": "a measured one, of the deuterated compound, from the Crystallography Open Database"}, "ground_state": {"method": "r²SCAN", "program": "our DFT code", "energy_above_hull_meV_per_atom": 0, "magnetic_order": "none"}, "notes_on_the_results": {"notes": ["Aligned by the mean electrostatic potential, HSE06's valence-band top lies 0.70 eV below r²SCAN's, and its conduction-band bottom 0.34 eV above r²SCAN's, whose gap is 3.51 eV with the supercell's settings. Unless it is said below, a deep level stays put while those edges move, so its depth changes by that edge's shift.", "At a charge of +2, it has 8 H at 1.98 to 2.22 Å. At a charge of +1, with one unpaired electron and 71% of the atoms' spin on one Mg and four Ru, it has 8 H at 1.98 to 2.21 Å. At a charge of 0, it has 7 H at 1.99 to 2.20 Å.", "By these energies the crystal can't form from H₂ at 1000 K and 1 bar (−0.71 eV for H), so the growth that needs the least of that gas is taken, whether or not it is the best.", "At a charge of +1 the defect can capture a hole from the valence-band top, which frees 3.39 eV. The atoms then move, by 1.1 amu^½ Å in mass-weighted distance, and give 0.61 eV to phonons, so the emission peaks at 2.78 eV. Of that relaxation, 0.43 eV is the correction for the cell's size, mostly for the ions' polarisation beyond it. The motion and its forces are only those within the cell. By the forces that set off that motion, the phonons' mean energy is 86 meV, and so the Huang–Rhys factor is 7.1. That makes the band 0.54 eV wide at half its height in the cold, and 0.56 eV at 300 K. The two states' parabolas cross 3.2 eV up, which is the classical barrier to capture without light. Any error in HSE06's gap passes into these energies. Stiff modes rule the phonons' mean energy, so the Huang–Rhys factor is a lower bound. The hole is taken from its band's edge, though by this method it first traps itself in this crystal, by 0.97 eV, which would lower the zero-phonon line by as much. In our tests in GaN, this method's emission peaks were 0.15 to 0.9 eV too low.", "No run was made at a negative charge, since the search stops where PBEsol shows no level of the defect's own for more electrons, so such a state isn't ruled out.", "With the Fermi level less than 2.58 eV above the valence-band top its energy is below zero, so it would form until it had pushed the Fermi level back."], "on_the_method": {"known_error": "This sort of defect wasn't checked systematically, but donors' levels deeper than 0.1 eV were 0.4 eV from measured ones on average, and anion vacancies' 0.6 eV; formation energies were 0.5 eV off for Schottky and Frenkel pairs, nearly all in halides, and a like calculation of neutral oxygen vacancies was 0.8 eV off."}}, "run_times": {"this_property": ["Our DFT code, r²SCAN single point (22 atoms, 75 k-points): 7 s on 4 vCPUs (Intel Xeon).", "Our DFT code, HSE06 single point with band energies (22 atoms, 32 k-points, bands at 1 k-point): 15 s on 16 vCPUs (Intel Xeon).", "Our DFT code, r²SCAN single point with band energies (22 atoms, 108 k-points, bands at 4 k-points): 9 s on 4 vCPUs (Intel Xeon).", "Our DFT code, r²SCAN DFPT Γ-point phonons, permittivity and Born charges with their ground state (22 atoms, 75 k-points, further k-points of its own for the field's response): 27 s on 16 vCPUs (AMD EPYC).", "pydefect, finite-size charge corrections, 9 runs: 3 to 4 s each on 4 vCPUs, summing to 30 s.", "Its runs, timed or not, include those on the perfect crystal, and any on an element, but not those behind its hull of competing phases."]}}